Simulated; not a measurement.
{"material": "RhGe on diamond(111)", "family": "contacts to diamond", "design": {"semiconductor": "diamond", "face": "(111)", "contact": "RhGe", "termination": null}, "name": "RhGe on diamond(111)", "semiconductor": "diamond", "semiconductor_face": "(111)", "contact": "RhGe", "contact_structure": "MnP type", "contact_space_group": "Pnma", "spin": "none, so any magnetic order is left out", "terminating_element": null, "segregated_element": null, "method": "Periodic cells of alternating semiconductor and contact, each with two interfaces and its own orientation of the contact, which takes the strain. The learned potential PET-MAD chose each cell's endings and arrangement. Our DFT code then relaxed all but the semiconductor's middle in r²SCAN (PAW, 480 eV). A barrier joins r²SCAN's Fermi level to the bulk's HSE06 band edges through the electrostatic potential in that middle, with spin–orbit coupling in the valence edge. It and the interface energy are means of the cell's two interfaces. The interface energy is against the bulk semiconductor and the strained contact, whose strain energy is the learned potential's, at the chemical potentials given, which are in the middle of any range that is left free, and against the pure element for any added atoms. That with no reservoir has each cell at the potentials that favour it least, of those that the two crystals allow. A relaxation has settled once its forces are under 0.12 eV/Å and the next step promises under 0.03 eV, or once they are under 0.35 eV/Å and two steps have gained under 0.03 eV.", "check_against_measurements": {"summary": "This method failed its comparison with measurements on such contacts. Against published hole barriers of 38 contacts on bare or terminated diamond, it was 0.62 eV off (root mean square), and 0.31 eV too high on average. The difference between two contacts or terminations was 0.66 eV off, which ties with the 0.67 eV of predicting none. Compounds and interface energies are unchecked. That comparison came before terminated faces were made to keep their order, and a rerun of most of those cases was no better. The calculated gap is 5.30 eV, against a measured 5.47 (as quoted by Baumann and Nemanich, Journal of Applied Physics 83, 2072, 1998). So these values are this method's, and aren't known to be a real contact's.", "properties": {}}, "notes": ["with one cell, the barrier is that of the arrangement found, and another search could give a different one", "every interface is clean and at 0 K; the search lets the outer 3 to 4 Å of each crystal mix, which for a reactive metal can take up most or all of the contact, as that may be only 11 Å thick", "the search is short and can miss the lowest arrangement, and the barriers have no image lowering or band bending", "the k-mesh is shifted to leave out the zone's centre, so states at a band's very edge aren't sampled; a negative barrier means that the Fermi level lies in the band, and its size is rough", "VASP supplied the band edges' small steps from the k-mesh to the true extrema, and the spin–orbit shift"], "caution": "Some of these results are doubtful; see the notes after them.", "electron_barrier_eV": 4.24, "hole_barrier_eV": 1.06, "hse06_band_gap_eV": 5.3, "interface_energy_J_per_m2": 4.43, "interface_energy_with_no_reservoir_J_per_m2": 4.66, "values_are": "means over the cells", "cells_without_a_result": 0, "barrier_standard_error_eV": 0.14, "barrier_standard_error_is": "from the 0.14 eV by which such a contact's cells usually scatter", "chemical_potentials_against_the_elements_eV": {"C": 0.0, "Rh": -0.56, "Ge": -0.56}, "cells": [{"contact_face": "(001)", "contact_strains_percent": [2.0, 0.2], "area_angstrom2": 38.4, "formula": "C126Ge14Rh16", "electron_barrier_eV": 4.24, "hole_barrier_eV": 1.06, "interface_energy_J_per_m2": 4.43, "k_mesh": [6, 6, 1], "largest_force_eV_per_angstrom": 0.316, "relaxation_settled": true, "thickest_mixed_layer_angstrom": 0.0, "contact_atoms": 30, "contact_atoms_over_3.6_angstrom_from_the_semiconductors": 16, "structure_from_the_learned_potential": {"lattice_angstrom": [[-1.259, 6.541, 0.0], [-5.035, -4.361, 0.0], [-2.139, -0.263, 30.659]], "species": ["Ge", "Ge", "Ge", "Ge", "Rh", "Rh", "Rh", "Ge", "Rh", "C", "C", "C", "C", "C", "C", "C", "C", "C", "C", "C", "C", "C", "C", "C", "C", "C", "C", "C", "C", "C", "C", "C", "C", "C", "C", "C", "C", "C", "C", "C", "C", "C", "C", "C", "C", "C", "C", "C", "C", "C", "C", "C", "C", "C", "C", "C", "C", "C", "C", "C", "C", "C", "C", "C", "C", "C", "C", "C", "C", "C", "C", "C", "C", "C", "C", "C", "C", "C", "C", "C", "C", "C", "C", "C", "C", "C", "C", "C", "C", "C", "C", "C", "C", "C", "C", "C", "C", "C", "C", "C", "C", "C", "C", "C", "C", "C", "C", "C", "C", "C", "C", "C", "C", "C", "C", "C", "C", "C", "C", "C", "C", "C", "C", "C", "C", "C", "C", "C", "C", "C", "C", "C", "C", "C", "C", "Rh", "Ge", "Rh", "Rh", "Rh", "Ge", "Ge", "Ge", "Ge", "Rh", "Rh", "Rh", "Rh", "Ge", "Ge", "Ge", "Ge", "Rh", "Rh", "Rh", "Rh"], "cartesian_positions_angstrom": [[-3.6, -0.849, -12.815], [-0.984, 1.112, -12.431], [-4.386, 2.939, -11.691], [-1.444, 4.738, -11.603], [-2.157, 2.544, -10.765], [-4.143, 0.658, -10.722], [-2.391, -1.376, -10.701], [-4.814, -1.663, -10.274], [-0.065, 0.161, -10.164], [-2.497, 2.894, -8.579], [-3.812, 0.724, -8.518], [-2.515, -1.436, -8.508], [-1.266, 5.153, -8.421], [-5.083, 2.893, -8.415], [-1.231, 0.717, -8.399], [-5.018, -1.456, -8.37], [-3.775, 3.632, -8.105], [-2.527, 1.452, -8.074], [-1.265, 3.653, -8.054], [-3.764, -0.712, -7.971], [-5.041, 1.46, -7.956], [-1.269, -0.721, -7.953], [-5.036, -2.905, -7.886], [-2.522, 1.469, -6.432], [-3.771, 3.636, -6.443], [-1.267, 3.65, -6.435], [-3.764, -0.714, -6.407], [-5.037, 1.463, -6.392], [-1.273, -0.72, -6.39], [-5.039, -2.902, -6.368], [-3.777, 2.193, -5.917], [-2.519, 4.366, -5.918], [-1.269, 2.194, -5.908], [-5.037, 0.007, -5.909], [-2.52, 0.022, -5.908], [-3.766, -2.175, -5.91], [-6.303, 2.182, -5.882], [-3.774, 2.19, -4.363], [-1.268, 2.192, -4.365], [-5.034, 0.012, -4.365], [-2.518, 0.01, -4.367], [-2.519, 4.364, -4.369], [-3.77, -2.178, -4.368], [-6.296, 2.181, -4.357], [-5.037, -1.445, -3.862], [-1.261, 5.094, -3.853], [-3.773, 0.736, -3.854], [-5.04, 2.91, -3.854], [-1.259, 0.737, -3.857], [-2.519, 2.916, -3.853], [-2.517, -1.448, -3.855], [-5.036, -1.454, -2.313], [-1.259, 5.088, -2.313], [-3.777, 0.727, -2.313], [-5.036, 2.907, -2.313], [-1.259, 0.727, -2.313], [-2.518, 2.907, -2.313], [-2.518, -1.454, -2.313], [-3.777, -0.727, -1.799], [-5.036, 1.454, -1.799], [-2.518, 1.454, -1.799], [-3.777, 3.634, -1.799], [-5.036, -2.907, -1.799], [-1.259, 3.634, -1.799], [-1.259, -0.727, -1.799], [-3.777, -0.727, -0.257], [-5.036, 1.454, -0.257], [-2.518, 1.454, -0.257], [-3.777, 3.634, -0.257], [-5.036, -2.907, -0.257], [-1.259, 3.634, -0.257], [-1.259, -0.727, -0.257], [-2.518, 0.0, 0.257], [-3.777, 2.18, 0.257], [-1.259, 2.18, 0.257], [-2.518, 4.361, 0.257], [-3.777, -2.18, 0.257], [-5.036, 0.0, 0.257], [-1.259, 6.541, 0.257], [-2.518, 0.0, 1.799], [-3.777, 2.18, 1.799], [-1.259, 2.18, 1.799], [-2.518, 4.361, 1.799], [-3.777, -2.18, 1.799], [-5.036, 0.0, 1.799], [-1.259, 6.541, 1.799], [-1.259, 0.727, 2.313], [-2.518, 2.907, 2.313], [-5.036, -1.454, 2.313], [-1.259, 5.088, 2.313], [-2.518, -1.454, 2.313], [-3.777, 0.727, 2.313], [-5.036, 2.907, 2.313], [-1.259, 0.727, 3.858], [-2.51, 2.901, 3.848], [-5.033, -1.451, 3.854], [-1.256, 5.084, 3.854], [-2.518, -1.455, 3.857], [-3.773, 0.729, 3.859], [-5.036, 2.904, 3.858], [-3.776, -0.723, 4.365], [-1.254, -0.734, 4.364], [-5.037, 1.453, 4.376], [-2.513, 1.459, 4.373], [-5.04, -2.903, 4.371], [-3.763, 3.624, 4.368], [-1.261, 3.63, 4.374], [-3.776, -0.717, 5.894], [-1.257, -0.741, 5.907], [-5.043, -2.908, 5.914], [-5.035, 1.455, 5.921], [-2.509, 1.463, 5.922], [-3.764, 3.628, 5.916], [-1.262, 3.635, 5.93], [-3.772, -2.178, 6.374], [-2.504, 0.007, 6.397], [-5.04, 0.004, 6.413], [-1.273, 6.535, 6.42], [-3.766, 2.168, 6.441], [-1.255, 2.188, 6.448], [-2.516, 4.358, 6.449], [-3.768, -2.18, 7.894], [-2.505, 0.002, 7.96], [-5.033, -0.003, 7.978], [-0.009, -0.004, 7.985], [-3.768, 2.173, 8.063], [-2.516, 4.365, 8.09], [-1.258, 2.188, 8.109], [-5.053, 2.916, 8.387], [-2.547, -1.434, 8.412], [-4.981, -1.44, 8.427], [-3.768, 0.67, 8.426], [-1.26, 0.716, 8.51], [-1.232, 5.097, 8.531], [-2.535, 2.924, 8.591], [-3.714, -0.884, 10.183], [-3.998, -3.426, 10.291], [-1.384, 0.671, 10.694], [-5.939, 0.808, 10.736], [-2.889, 3.287, 10.782], [-3.591, 1.077, 11.606], [-0.657, 2.885, 11.711], [-2.815, -1.852, 12.476], [-0.265, 0.13, 12.841], [-1.791, 4.32, 13.462], [-4.204, 2.329, 13.521], [-4.801, -2.06, 14.01], [-2.414, 0.002, 14.016], [-2.167, 2.365, 14.894], [-4.759, 0.294, 14.934], [-2.45, 5.228, 15.784], [-5.06, 3.164, 15.771], [-3.554, -1.046, 16.762], [-1.144, 1.063, 16.678], [-3.038, 3.179, 17.133], [-5.394, 1.228, 17.225]]}, "structure_relaxed_in_r2scan": {"lattice_angstrom": [[-1.259, 6.541, 0.0], [-5.035, -4.361, 0.0], [-2.177, -0.234, 30.694]], "species": ["Ge", "Ge", "Ge", "Ge", "Rh", "Rh", "Rh", "Ge", "Rh", "C", "C", "C", "C", "C", "C", "C", "C", "C", "C", "C", "C", "C", "C", "C", "C", "C", "C", "C", "C", "C", "C", "C", "C", "C", "C", "C", "C", "C", "C", "C", "C", "C", "C", "C", "C", "C", "C", "C", "C", "C", "C", "C", "C", "C", "C", "C", "C", "C", "C", "C", "C", "C", "C", "C", "C", "C", "C", "C", "C", "C", "C", "C", "C", "C", "C", "C", "C", "C", "C", "C", "C", "C", "C", "C", "C", "C", "C", "C", "C", "C", "C", "C", "C", "C", "C", "C", "C", "C", "C", "C", "C", "C", "C", "C", "C", "C", "C", "C", "C", "C", "C", "C", "C", "C", "C", "C", "C", "C", "C", "C", "C", "C", "C", "C", "C", "C", "C", "C", "C", "C", "C", "C", "C", "C", "C", "Rh", "Ge", "Rh", "Rh", "Rh", "Ge", "Ge", "Ge", "Ge", "Rh", "Rh", "Rh", "Rh", "Ge", "Ge", "Ge", "Ge", "Rh", "Rh", "Rh", "Rh"], "cartesian_positions_angstrom": [[-3.567, -0.851, -12.8], [-0.963, 1.056, -12.433], [-4.369, 2.936, -11.686], [-1.434, 4.678, -11.562], [-2.166, 2.48, -10.737], [-4.145, 0.625, -10.766], [-2.376, -1.381, -10.706], [-4.804, -1.698, -10.271], [-0.041, 0.152, -10.169], [-2.492, 2.896, -8.586], [-3.798, 0.722, -8.517], [-2.52, -1.437, -8.507], [-1.254, 5.147, -8.437], [-5.091, 2.895, -8.438], [-1.22, 0.729, -8.43], [-5.016, -1.455, -8.38], [-3.779, 3.628, -8.119], [-2.514, 1.452, -8.078], [-1.264, 3.656, -8.063], [-3.768, -0.712, -7.977], [-5.03, 1.46, -7.965], [-1.264, -0.717, -7.983], [-5.036, -2.899, -7.89], [-2.516, 1.458, -6.453], [-3.78, 3.626, -6.458], [-1.274, 3.646, -6.451], [-3.769, -0.716, -6.417], [-5.027, 1.452, -6.404], [-1.272, -0.729, -6.403], [-5.036, -2.902, -6.374], [-3.771, 2.18, -5.931], [-2.527, 4.358, -5.932], [-1.267, 2.189, -5.918], [-5.043, -0.001, -5.92], [-2.52, 0.013, -5.914], [-3.768, -2.175, -5.918], [-6.297, 2.178, -5.896], [-3.773, 2.182, -4.374], [-1.266, 2.182, -4.369], [-5.038, -0.006, -4.373], [-2.518, 0.006, -4.368], [-2.523, 4.36, -4.373], [-3.768, -2.184, -4.373], [-6.299, 2.173, -4.36], [-5.033, -1.458, -3.861], [-1.259, 5.082, -3.854], [-3.779, 0.726, -3.859], [-5.036, 2.904, -3.858], [-1.261, 0.727, -3.852], [-2.519, 2.91, -3.855], [-2.52, -1.451, -3.857], [-5.036, -1.454, -2.313], [-1.259, 5.088, -2.313], [-3.777, 0.727, -2.313], [-5.036, 2.907, -2.313], [-1.259, 0.727, -2.313], [-2.518, 2.907, -2.313], [-2.518, -1.454, -2.313], [-3.777, -0.727, -1.799], [-5.036, 1.454, -1.799], [-2.518, 1.454, -1.799], [-3.777, 3.634, -1.799], [-5.036, -2.907, -1.799], [-1.259, 3.634, -1.799], [-1.259, -0.727, -1.799], [-3.777, -0.727, -0.257], [-5.036, 1.454, -0.257], [-2.518, 1.454, -0.257], [-3.777, 3.634, -0.257], [-5.036, -2.907, -0.257], [-1.259, 3.634, -0.257], [-1.259, -0.727, -0.257], [-2.518, 0.0, 0.257], [-3.777, 2.18, 0.257], [-1.259, 2.18, 0.257], [-2.518, 4.361, 0.257], [-3.777, -2.18, 0.257], [-5.036, 0.0, 0.257], [-1.259, 6.541, 0.257], [-2.518, 0.0, 1.799], [-3.777, 2.18, 1.799], [-1.259, 2.18, 1.799], [-2.518, 4.361, 1.799], [-3.777, -2.18, 1.799], [-5.036, 0.0, 1.799], [-1.259, 6.541, 1.799], [-1.259, 0.727, 2.313], [-2.518, 2.907, 2.313], [-5.036, -1.454, 2.313], [-1.259, 5.088, 2.313], [-2.518, -1.454, 2.313], [-3.777, 0.727, 2.313], [-5.036, 2.907, 2.313], [-1.263, 0.729, 3.856], [-2.519, 2.91, 3.852], [-5.04, -1.455, 3.855], [-1.256, 5.088, 3.859], [-2.51, -1.457, 3.853], [-3.773, 0.727, 3.855], [-5.035, 2.91, 3.861], [-3.773, -0.728, 4.352], [-1.256, -0.728, 4.362], [-5.029, 1.457, 4.368], [-2.516, 1.462, 4.372], [-5.043, -2.907, 4.369], [-3.769, 3.63, 4.374], [-1.264, 3.632, 4.37], [-3.774, -0.728, 5.888], [-1.252, -0.739, 5.907], [-5.05, -2.914, 5.913], [-5.03, 1.448, 5.916], [-2.51, 1.454, 5.93], [-3.771, 3.626, 5.923], [-1.262, 3.634, 5.926], [-3.78, -2.187, 6.367], [-2.504, -0.004, 6.396], [-5.041, -0.003, 6.404], [-1.263, 6.53, 6.411], [-3.764, 2.165, 6.443], [-1.257, 2.19, 6.452], [-2.517, 4.358, 6.444], [-3.775, -2.19, 7.883], [-2.516, -0.007, 7.974], [-5.041, -0.001, 7.966], [-0.004, -0.013, 7.969], [-3.771, 2.16, 8.054], [-2.52, 4.362, 8.071], [-1.256, 2.18, 8.111], [-5.051, 2.909, 8.376], [-2.556, -1.455, 8.419], [-4.98, -1.441, 8.425], [-3.782, 0.672, 8.434], [-1.256, 0.704, 8.49], [-1.24, 5.095, 8.516], [-2.54, 2.916, 8.577], [-3.733, -0.885, 10.166], [-4.002, -3.396, 10.266], [-1.388, 0.671, 10.674], [-5.929, 0.834, 10.77], [-2.873, 3.341, 10.733], [-3.594, 1.131, 11.541], [-0.668, 2.876, 11.689], [-2.827, -1.804, 12.45], [-0.293, 0.119, 12.808], [-1.804, 4.301, 13.484], [-4.229, 2.323, 13.507], [-4.85, -2.076, 13.988], [-2.396, 0.007, 14.064], [-2.206, 2.377, 14.929], [-4.79, 0.308, 14.925], [-2.442, 5.231, 15.803], [-5.045, 3.164, 15.744], [-3.607, -1.044, 16.737], [-1.116, 1.099, 16.715], [-3.039, 3.202, 17.166], [-5.416, 1.26, 17.221]]}}], "notes_on_the_results": {"notes": ["the search could add or remove atoms at the chemical potentials given, as if from a reservoir, and the interface energy includes what that gained; had the two crystals been their only source, with pure elements left over, the same cells would give 4.66 J/m², or less if those elements reacted in turn", "the learned potential has this contact's own cell up to 4% from r²SCAN's, so its choice of cells, and the strain energy that the interface energy rests on, are less sure"]}, "run_times": ["structure search with the learned potential PET-MAD (156 atoms): 917 s on 16 vCPUs (AMD EPYC).", "r²SCAN relaxation in our DFT code (156 atoms): 140 s on 16 vCPUs (Intel Xeon).", "r²SCAN single point in our DFT code (156 atoms): 883 s on 16 vCPUs (Intel Xeon)."]}